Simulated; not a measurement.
{"formula": "MoSeS", "space_group": "R3m", "property": "refractive index and optical absorption", "method": {"name": "r²SCAN+rVV10 by independent particles, moved to HSE06's gap, without excitons, local fields, phonons or spin–orbit coupling", "program": "dft", "known_error": "In our tests on 54 crystals with direct gaps over 1.2 eV, it missed the refractive index measured below the gap by 3% on average, while Abbe numbers were about a quarter too high, and absorption near the edge was often only half the measured."}, "notes": ["Local fields would lower the index and the absorption most for light polarised perpendicular to its layers. In our tests on four layered semiconductors, that index less the one within the layers was 0.2 to 0.6 too high, so a large birefringence may be half the real one, and a small one many times too small or of the wrong sign.", "The onsets share the error of HSE06's gap. In our tests on 150 semiconductors to which it gave 1 to 4 eV, HSE06 missed the measured gap by 0.3 eV on average, and was up to about 1 eV too narrow in ionic ones.", "Coordinates of k are in the reciprocal axes of the conventional cell."], "caution": "Some of these results are doubtful; see the notes after them.", "values": {"refractive_index_at_long_wavelengths": 3.56, "electronic_permittivity": 12.7, "refractive_index_at_589_nm": 4.48, "refractive_index_at_589_nm_by_polarisation": {"across c": 4.97, "along c": 3.33}, "birefringence_at_long_wavelengths": 0.771, "birefringence_at_589_nm": 1.639, "abbe_number": null, "onset_of_direct_absorption_at_1_per_μm_eV": 2.02, "onset_above_band_gap_eV": 0.66, "onset_of_direct_absorption_at_10_per_μm_eV": 2.04, "direct_absorption_at_589_nm_per_μm": 14, "efficiency_of_an_ideal_solar_cell_0.5_μm_thick_by_direct_absorption_percent": 13.5}, "structure": {"cell": {"a": 3.24, "c": 19.014}, "sites": [["Mo", "3a", 0, 0, 0], ["Se", "3a", 0, 0, 0.4223], ["S", "3a", 0, 0, 0.2534]], "relaxed_in": "r²SCAN+rVV10", "starting_structure": "a calculated one from the Open Quantum Materials Database"}, "ground_state": {"method": "r²SCAN+rVV10", "program": "dft", "energy_above_hull_meV_per_atom": 7, "magnetic_order": "none"}, "notes_on_the_results": {"notes": ["Every transition is moved up by 0.34 eV, which makes the least direct gap 2.02 eV, as in HSE06. The band gap in HSE06 is 1.37 eV, and without phonons nothing is absorbed between the two.", "The transition across r²SCAN+rVV10's least direct gap, at a point near k = (0.33, 0.33, 0.5), is allowed: its Kane energy 2|p|²/m is 2.34 eV, as a mean over polarisations (3.5 across c and 0.00 along c).", "Some polarisation reaches 1 per μm at 2.02 eV, and at 2.54 eV all of them do, a spread of 0.52 eV. By axis, it is first reached at 2.02 eV across c and 2.54 eV along c.", "Up to 9 eV, the mean ε₂, smoothed, has peaks of 21 at 3.2 eV, 15 at 4.6 eV and 15 at 5.5 eV.", "Light of 589 nm lies above the direct gap, so the index there is the real part of a complex one, which we haven't tested and which can change fast with the wavelength. The mean index rises by 0.4385 from 656 to 486 nm, for an Abbe number of 7.9, which doesn't count, since the crystal absorbs at or near those wavelengths.", "Sunlight (AM1.5G) offers 34.1 mA/cm² above the band gap of 1.37 eV, of which a film 500 nm thick on a mirror, with no reflection at its front, absorbs 14.1 by direct transitions. With only the radiative loss of a perfect absorber with that gap, a film's efficiency would be 13.5%. With so indirect a gap a real film also absorbs with a phonon's help, as silicon does, and could be far more efficient.", "The remaining notes are on the crystal's structure and ground state.", "At its size, the gap in r²SCAN+rVV10 is typically 20 to 40% too narrow, by our tests, and can be under half the real one."]}, "run_times": {"this_property": ["HSE06 single point with band energies (3 atoms, 432 k-points, bands at 4 k-points): 18 s on 16 vCPUs (AMD EPYC).", "HSE06 single point (3 atoms, 432 k-points): 20 s on 16 vCPUs (AMD EPYC).", "r²SCAN+rVV10 single point with independent-particle optics, 2 runs (3 atoms, 578 k-points): 11 s (1 k-point for the optics, 11 empty bands) and 5.9 min (18 empty bands) on 4 vCPUs (AMD EPYC).", "Together these used 34 vCPU-minutes."]}}